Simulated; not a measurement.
{"material": "amorphous Pr₁O₀.₉₁N₀.₃₉ on Si", "family": "amorphous insulators on silicon, germanium and other cubic channels", "design": {"channel": "Si", "host": "Pr", "guest": null, "share": 0.4, "nitrogen": 0.3}, "what": "one periodic stack of amorphous Pr₁O₀.₉₁N₀.₃₉ and Si(001), with two interfaces", "formula": "Pr46N22O52Si88", "method": "A stack is periodic, with two abrupt interfaces on Si(001), and has no native oxide, interlayer, hydrogen or fixed charge. The insulator has just enough extra anions to take the electrons of the faces' cut bonds. The insulator was melted and quenched between the faces by the learned potential PET-MAD, with every mass set to 25 u, under restraints that keep the channel whole, its back bonds free of anions, the anions apart and the film unpolarised. Then r²SCAN relaxed it for up to about eight steps at one k-point, with the channel's inner planes held, and lined up the two sides by the potentials at their atoms. The insulator's edges are medians over 6 cells of the glass alone, which PET-MAD quenched and r²SCAN relaxed. They are from PBE0 with 1/ε∞ of exact exchange, in one snapshot of PET-MAD's zero-point and 300 K vibrations. The channel's edges are HSE06's at r²SCAN's lattice, with the valence edge raised as spin–orbit coupling raises r²SCAN's. The code is our DFT code, but for the channel's lattice and spin–orbit shift and the glass's ε∞, which are VASP's.", "check_against_measurements": {"summary": "This method failed its check, against internal photoemission from one group on 12 channels and photoemission from seven groups on silicon. Between channels, a change in the insulator's conduction edge over the channel's valence edge was 0.68 eV off (root mean square), where 0.5 was allowed and predicting no change gives 0.70. A change of insulator was 0.69 eV off for electrons, against 0.64, and 0.87 for holes, against 0.92. Without silica, both were about twice as far off as predicting no change. Against internal photoemission, the conduction edges of insulators other than silica lay 0.5 eV too low on silicon, on average, and 0.5 eV too high on germanium. Barriers for holes were 0.7 eV too high on average, and Al₂O₃'s and HfO₂'s on silicon 0.9 to 2.3 eV too high. Nine of the alloy channels weren't compared, SiGe among them. The channel's gap, which the barrier for electrons subtracts, is unchecked, as are the density, the permittivity and the bonds.", "properties": {}}, "known_limit": "Where our DFT code holds a lanthanide's 4f shell in the core, it uses pslibrary's PAW files with an added f projector. That projector was set by agreement with VASP, so a repeat in VASP isn't wholly independent.", "caveats": ["The potential feels no long-range field, and it sets where the ions near the interface end up, and so the interface's dipole. Melting eight pairs again in r²SCAN moved their mean barriers by up to 0.7 eV, and the standard errors leave that out.", "A stack has a gap if r²SCAN gives it over 0.3 eV at its one k-point. The others are averaged in, and the mean is unsound if they are the majority.", "The learned potential treated Pr as La. DFT has Pr with its 4f shell in the core, so the edges leave out any 4f levels.", "By our own rule, a cell is partly crystallised if its cations' strongest Bragg peak is over half a perfect crystal's. Glassy ones have 0.15 to 0.4 of it, and some lie between.", "The hybrid's gaps of these glasses can miss those of real films by about 2 eV either way. Silica's is 9.9 eV against a measured 8.9 (Afanas'ev and Stesmans, 2000)."], "this_stack": {"electron_barrier_ev": -0.157, "hole_barrier_ev": 1.934, "r2scan_gap_at_one_k_point_ev": 0.389}, "mean_of_all_stacks": {"electron_barrier_ev": 0.699, "hole_barrier_ev": 1.082, "percent_with_a_gap": 60.0}, "partly_crystallised": false, "strongest_bragg_peak_of_the_cations": 0.307, "mean_atom_of_the_channel_faces": {"bonds_to_insulator_anions": 2.0, "bonds_to_insulator_cations": 0.0, "bonds_along_the_face": 0.0, "share_with_under_four_bonds": 0.0}, "largest_force_left_ev_angstrom": 0.102, "quench_ps": 14.1, "structure_from_learned_potential": {"lattice_angstrom": [[10.88, 0.0, 0.0], [0.0, 10.88, 0.0], [0.0, 0.0, 34.142]], "sites_fractional": [["Si", 0.0244, 0.0207, 0.4001], ["Si", 0.2375, 0.2241, 0.4046], ["Si", 0.9862, 0.4801, 0.4012], ["Si", 0.2691, 0.7833, 0.3985], ["Si", 0.4852, 0.9895, 0.393], ["Si", 0.7878, 0.2751, 0.3978], ["Si", 0.511, 0.5376, 0.4048], ["Si", 0.7303, 0.7146, 0.4043], ["Si", 0.1323, 0.3735, 0.3627], ["Si", 0.3743, 0.1331, 0.3565], ["Si", 0.1207, 0.8763, 0.3579], ["Si", 0.3749, 0.6318, 0.3607], ["Si", 0.6239, 0.3822, 0.3626], ["Si", 0.8827, 0.1265, 0.3584], ["Si", 0.6353, 0.8698, 0.3609], ["Si", 0.8742, 0.6203, 0.3605], ["Si", 0.0068, 0.2534, 0.3195], ["Si", 0.2493, 0.0013, 0.3183], ["Si", 0.9968, 0.7473, 0.3196], ["Si", 0.2519, 0.5006, 0.321], ["Si", 0.5051, 0.2563, 0.3194], ["Si", 0.7528, 0.0008, 0.3198], ["Si", 0.502, 0.7529, 0.3196], ["Si", 0.7494, 0.4994, 0.3198], ["Si", 0.125, 0.125, 0.2788], ["Si", 0.375, 0.375, 0.2788], ["Si", 0.125, 0.625, 0.2788], ["Si", 0.375, 0.875, 0.2788], ["Si", 0.625, 0.125, 0.2788], ["Si", 0.875, 0.375, 0.2788], ["Si", 0.625, 0.625, 0.2788], ["Si", 0.875, 0.875, 0.2788], ["Si", 0.0, 0.0, 0.239], ["Si", 0.25, 0.25, 0.239], ["Si", 0.0, 0.5, 0.239], ["Si", 0.25, 0.75, 0.239], ["Si", 0.5, 0.0, 0.239], ["Si", 0.75, 0.25, 0.239], ["Si", 0.5, 0.5, 0.239], ["Si", 0.75, 0.75, 0.239], ["Si", 0.125, 0.375, 0.1992], ["Si", 0.375, 0.125, 0.1992], ["Si", 0.125, 0.875, 0.1992], ["Si", 0.375, 0.625, 0.1992], ["Si", 0.625, 0.375, 0.1992], ["Si", 0.875, 0.125, 0.1992], ["Si", 0.625, 0.875, 0.1992], ["Si", 0.875, 0.625, 0.1992], ["Si", 0.0, 0.25, 0.1593], ["Si", 0.25, 0.0, 0.1593], ["Si", 0.0, 0.75, 0.1593], ["Si", 0.25, 0.5, 0.1593], ["Si", 0.5, 0.25, 0.1593], ["Si", 0.75, 0.0, 0.1593], ["Si", 0.5, 0.75, 0.1593], ["Si", 0.75, 0.5, 0.1593], ["Si", 0.125, 0.125, 0.1195], ["Si", 0.375, 0.375, 0.1195], ["Si", 0.125, 0.625, 0.1195], ["Si", 0.375, 0.875, 0.1195], ["Si", 0.625, 0.125, 0.1195], ["Si", 0.875, 0.375, 0.1195], ["Si", 0.625, 0.625, 0.1195], ["Si", 0.875, 0.875, 0.1195], ["Si", 0.9997, 0.0009, 0.0781], ["Si", 0.2466, 0.2541, 0.0782], ["Si", 0.9944, 0.5049, 0.0805], ["Si", 0.2524, 0.7485, 0.0786], ["Si", 0.4926, 0.0079, 0.0793], ["Si", 0.751, 0.2467, 0.0793], ["Si", 0.4994, 0.4992, 0.0785], ["Si", 0.7494, 0.7511, 0.0799], ["Si", 0.1169, 0.3832, 0.0409], ["Si", 0.3694, 0.134, 0.0362], ["Si", 0.1287, 0.8772, 0.0391], ["Si", 0.3705, 0.6161, 0.0366], ["Si", 0.6246, 0.3711, 0.0402], ["Si", 0.8732, 0.1227, 0.0369], ["Si", 0.6244, 0.8809, 0.0428], ["Si", 0.8697, 0.6262, 0.0388], ["Si", 0.9766, 0.2758, 0.0005], ["Si", 0.2694, 0.9825, 0.9956], ["Si", 0.0189, 0.7339, 0.002], ["Si", 0.2105, 0.52, 0.9955], ["Si", 0.5173, 0.2411, 0.9957], ["Si", 0.7188, 0.0216, 0.9987], ["Si", 0.4859, 0.7688, 0.0041], ["Si", 0.7658, 0.4745, 0.9998], ["N", 0.8883, 0.3735, 0.4189], ["O", 0.9665, 0.9629, 0.4407], ["O", 0.386, 0.8796, 0.9947], ["O", 0.6718, 0.6413, 0.7088], ["O", 0.8549, 0.442, 0.7864], ["O", 0.4505, 0.8811, 0.5957], ["O", 0.5106, 0.2638, 0.5951], ["O", 0.9635, 0.143, 0.8337], ["O", 0.3683, 0.1893, 0.757], ["Pr", 0.8549, 0.5963, 0.8401], ["Pr", 0.9625, 0.1151, 0.9062], ["O", 0.9272, 0.1087, 0.5213], ["Pr", 0.5061, 0.6939, 0.758], ["O", 0.5106, 0.9132, 0.7831], ["N", 0.1622, 0.4291, 0.6944], ["Pr", 0.1392, 0.8124, 0.9207], ["O", 0.3043, 0.0503, 0.5302], ["Pr", 0.0333, 0.5116, 0.7512], ["Pr", 0.5241, 0.275, 0.4469], ["O", 0.7053, 0.7143, 0.7939], ["N", 0.8013, 0.7749, 0.4436], ["O", 0.0543, 0.5448, 0.4397], ["Pr", 0.271, 0.231, 0.9308], ["Pr", 0.0318, 0.9075, 0.8198], ["Pr", 0.008, 0.7546, 0.4608], ["O", 0.8442, 0.9431, 0.7852], ["N", 0.1414, 0.107, 0.4164], ["N", 0.5341, 0.5925, 0.5389], ["O", 0.8349, 0.3254, 0.6918], ["Pr", 0.5424, 0.0809, 0.7358], ["O", 0.6188, 0.3644, 0.8656], ["Pr", 0.1174, 0.1592, 0.5504], ["N", 0.2512, 0.4459, 0.9538], ["Pr", 0.8912, 0.3014, 0.4878], ["Pr", 0.6858, 0.8914, 0.8332], ["O", 0.5133, 0.0451, 0.4379], ["O", 0.0545, 0.2227, 0.963], ["N", 0.3085, 0.2445, 0.4495], ["Pr", 0.1518, 0.2375, 0.8211], ["N", 0.6202, 0.6253, 0.4252], ["O", 0.8644, 0.4176, 0.8809], ["N", 0.4511, 0.033, 0.6745], ["Pr", 0.4471, 0.3684, 0.8329], ["O", 0.7627, 0.1466, 0.8893], ["O", 0.2048, 0.6042, 0.5241], ["Pr", 0.9777, 0.9311, 0.6561], ["O", 0.0209, 0.519, 0.6192], ["O", 0.1861, 0.8709, 0.667], ["N", 0.8716, 0.3758, 0.979], ["Pr", 0.0313, 0.4533, 0.9252], ["O", 0.3757, 0.8911, 0.4058], ["Pr", 0.6954, 0.3075, 0.9275], ["O", 0.758, 0.7468, 0.8783], ["O", 0.2033, 0.2141, 0.6148], ["Pr", 0.014, 0.5437, 0.5494], ["O", 0.3728, 0.5205, 0.8733], ["Pr", 0.0392, 0.298, 0.6597], ["Pr", 0.5097, 0.9748, 0.9372], ["Pr", 0.699, 0.6816, 0.4986], ["O", 0.0038, 0.9245, 0.8875], ["N", 0.1965, 0.441, 0.7922], ["O", 0.3369, 0.1888, 0.8576], ["O", 0.973, 0.6748, 0.6998], ["Pr", 0.444, 0.5217, 0.9378], ["O", 0.5868, 0.2414, 0.5099], ["Pr", 0.6664, 0.2519, 0.6441], ["O", 0.7362, 0.2012, 0.4373], ["O", 0.8167, 0.7963, 0.6242], ["N", 0.7613, 0.9769, 0.7013], ["N", 0.079, 0.3559, 0.5189], ["Pr", 0.2291, 0.0403, 0.7248], ["O", 0.5139, 0.4847, 0.7765], ["Pr", 0.6913, 0.4175, 0.7384], ["Pr", 0.849, 0.5968, 0.6461], ["Pr", 0.196, 0.6393, 0.6681], ["O", 0.6886, 0.528, 0.9609], ["O", 0.4314, 0.4723, 0.4399], ["O", 0.109, 0.2825, 0.8882], ["Pr", 0.8731, 0.116, 0.739], ["O", 0.9597, 0.808, 0.9641], ["Pr", 0.7658, 0.7368, 0.944], ["O", 0.6898, 0.2203, 0.7682], ["Pr", 0.7406, 0.9828, 0.4528], ["O", 0.5365, 0.7472, 0.9584], ["Pr", 0.3706, 0.6909, 0.5595], ["N", 0.619, 0.1291, 0.9807], ["O", 0.5219, 0.9407, 0.8741], ["Pr", 0.539, 0.0625, 0.5474], ["N", 0.3805, 0.6227, 0.707], ["Pr", 0.3512, 0.3488, 0.6266], ["O", 0.2203, 0.7771, 0.4437], ["O", 0.0126, 0.6813, 0.7971], ["Pr", 0.2891, 0.0232, 0.4631], ["Pr", 0.3572, 0.9852, 0.83], ["O", 0.6919, 0.0549, 0.6003], ["O", 0.3416, 0.5693, 0.6178], ["Pr", 0.8535, 0.936, 0.5573], ["Pr", 0.3428, 0.4006, 0.7342], ["O", 0.8125, 0.4762, 0.5221], ["Pr", 0.2274, 0.4537, 0.4741], ["N", 0.6764, 0.921, 0.515], ["N", 0.2548, 0.0075, 0.9464], ["N", 0.4806, 0.3082, 0.9513], ["Pr", 0.2997, 0.9965, 0.6255], ["N", 0.1762, 0.0263, 0.7901], ["O", 0.2309, 0.8232, 0.8536], ["N", 0.1152, 0.6341, 0.979], ["O", 0.0503, 0.6246, 0.8832], ["N", 0.0446, 0.1066, 0.6962], ["Pr", 0.8195, 0.7848, 0.7387], ["Pr", 0.6238, 0.912, 0.6438], ["Pr", 0.2059, 0.6112, 0.8375], ["O", 0.6997, 0.4553, 0.6206], ["O", 0.7338, 0.9407, 0.9577], ["O", 0.9178, 0.7407, 0.5235], ["Pr", 0.5275, 0.5723, 0.659], ["Pr", 0.6272, 0.4119, 0.5533], ["O", 0.0325, 0.0078, 0.5975], ["Pr", 0.7902, 0.27, 0.8317], ["N", 0.522, 0.3671, 0.683]]}, "structure_after_r2scan": {"lattice_angstrom": [[10.88, 0.0, 0.0], [0.0, 10.88, 0.0], [0.0, 0.0, 34.142]], "sites_fractional": [["Si", 0.0231, 0.0202, 0.3999], ["Si", 0.238, 0.2217, 0.4038], ["Si", 0.9865, 0.481, 0.4015], ["Si", 0.2671, 0.789, 0.398], ["Si", 0.4882, 0.989, 0.392], ["Si", 0.7896, 0.2757, 0.3983], ["Si", 0.5102, 0.5363, 0.4054], ["Si", 0.7282, 0.718, 0.404], ["Si", 0.1325, 0.3748, 0.3631], ["Si", 0.3748, 0.1333, 0.3562], ["Si", 0.1183, 0.8777, 0.3573], ["Si", 0.3734, 0.632, 0.3619], ["Si", 0.6238, 0.3831, 0.3638], ["Si", 0.8833, 0.1286, 0.3585], ["Si", 0.6367, 0.8706, 0.3604], ["Si", 0.8731, 0.6213, 0.3614], ["Si", 0.0074, 0.2544, 0.3193], ["Si", 0.2494, 0.001, 0.3179], ["Si", 0.9963, 0.7462, 0.3193], ["Si", 0.2522, 0.5014, 0.3209], ["Si", 0.5064, 0.2567, 0.3194], ["Si", 0.7539, 0.0019, 0.3195], ["Si", 0.5008, 0.7526, 0.3198], ["Si", 0.7497, 0.4996, 0.3199], ["Si", 0.125, 0.125, 0.2788], ["Si", 0.375, 0.375, 0.2788], ["Si", 0.125, 0.625, 0.2788], ["Si", 0.375, 0.875, 0.2788], ["Si", 0.625, 0.125, 0.2788], ["Si", 0.875, 0.375, 0.2788], ["Si", 0.625, 0.625, 0.2788], ["Si", 0.875, 0.875, 0.2788], ["Si", 0.0, 0.0, 0.239], ["Si", 0.25, 0.25, 0.239], ["Si", 0.0, 0.5, 0.239], ["Si", 0.25, 0.75, 0.239], ["Si", 0.5, 0.0, 0.239], ["Si", 0.75, 0.25, 0.239], ["Si", 0.5, 0.5, 0.239], ["Si", 0.75, 0.75, 0.239], ["Si", 0.125, 0.375, 0.1992], ["Si", 0.375, 0.125, 0.1992], ["Si", 0.125, 0.875, 0.1992], ["Si", 0.375, 0.625, 0.1992], ["Si", 0.625, 0.375, 0.1992], ["Si", 0.875, 0.125, 0.1992], ["Si", 0.625, 0.875, 0.1992], ["Si", 0.875, 0.625, 0.1992], ["Si", 0.0, 0.25, 0.1593], ["Si", 0.25, 0.0, 0.1593], ["Si", 0.0, 0.75, 0.1593], ["Si", 0.25, 0.5, 0.1593], ["Si", 0.5, 0.25, 0.1593], ["Si", 0.75, 0.0, 0.1593], ["Si", 0.5, 0.75, 0.1593], ["Si", 0.75, 0.5, 0.1593], ["Si", 0.125, 0.125, 0.1195], ["Si", 0.375, 0.375, 0.1195], ["Si", 0.125, 0.625, 0.1195], ["Si", 0.375, 0.875, 0.1195], ["Si", 0.625, 0.125, 0.1195], ["Si", 0.875, 0.375, 0.1195], ["Si", 0.625, 0.625, 0.1195], ["Si", 0.875, 0.875, 0.1195], ["Si", 0.0011, 0.9989, 0.0781], ["Si", 0.2471, 0.2525, 0.0778], ["Si", 0.9961, 0.5017, 0.0798], ["Si", 0.2524, 0.7479, 0.0783], ["Si", 0.4933, 0.0061, 0.0793], ["Si", 0.7516, 0.2452, 0.0789], ["Si", 0.5008, 0.4971, 0.0785], ["Si", 0.7495, 0.75, 0.0795], ["Si", 0.1167, 0.378, 0.0392], ["Si", 0.3688, 0.1289, 0.0351], ["Si", 0.1265, 0.8732, 0.038], ["Si", 0.3692, 0.6108, 0.0368], ["Si", 0.6231, 0.367, 0.0392], ["Si", 0.8736, 0.1185, 0.0366], ["Si", 0.6227, 0.879, 0.0423], ["Si", 0.8679, 0.622, 0.0382], ["Si", 0.976, 0.2686, 0.999], ["Si", 0.2686, 0.9762, 0.9944], ["Si", 0.0177, 0.7272, 0.0011], ["Si", 0.2124, 0.5151, 0.9944], ["Si", 0.5179, 0.235, 0.9942], ["Si", 0.7198, 0.0178, 0.9983], ["Si", 0.4842, 0.7624, 0.0045], ["Si", 0.7657, 0.4688, 0.9986], ["N", 0.891, 0.3727, 0.4202], ["O", 0.9643, 0.9643, 0.4405], ["O", 0.3809, 0.8681, 0.9919], ["O", 0.6644, 0.6227, 0.7105], ["O", 0.8567, 0.4307, 0.785], ["O", 0.4457, 0.8775, 0.5967], ["O", 0.5032, 0.2584, 0.5923], ["O", 0.9642, 0.1358, 0.8261], ["O", 0.3684, 0.18, 0.7569], ["Pr", 0.8621, 0.5827, 0.8415], ["Pr", 0.9746, 0.1095, 0.9018], ["O", 0.9158, 0.0967, 0.5212], ["Pr", 0.5054, 0.6737, 0.7592], ["O", 0.5108, 0.894, 0.7854], ["N", 0.1574, 0.4142, 0.6934], ["Pr", 0.143, 0.8017, 0.922], ["O", 0.2975, 0.0451, 0.5303], ["Pr", 0.0378, 0.4985, 0.7526], ["Pr", 0.524, 0.2723, 0.4471], ["O", 0.7052, 0.6902, 0.7946], ["N", 0.7989, 0.7775, 0.4437], ["O", 0.0562, 0.5491, 0.4395], ["Pr", 0.2734, 0.2247, 0.9287], ["Pr", 0.0445, 0.8768, 0.8204], ["Pr", 0.005, 0.7568, 0.4614], ["O", 0.8531, 0.9129, 0.7887], ["N", 0.1433, 0.1034, 0.4156], ["N", 0.5249, 0.5871, 0.5361], ["O", 0.8281, 0.35, 0.6853], ["Pr", 0.543, 0.0582, 0.7386], ["O", 0.6208, 0.3413, 0.8641], ["Pr", 0.1106, 0.1475, 0.5501], ["N", 0.2509, 0.4414, 0.9518], ["Pr", 0.8834, 0.2958, 0.4887], ["Pr", 0.6875, 0.8668, 0.8343], ["O", 0.5191, 0.0447, 0.4367], ["O", 0.0509, 0.2186, 0.9599], ["N", 0.3077, 0.2433, 0.449], ["Pr", 0.1607, 0.2175, 0.8182], ["N", 0.6184, 0.6278, 0.4249], ["O", 0.8662, 0.4051, 0.88], ["N", 0.4415, 0.0142, 0.6787], ["Pr", 0.4489, 0.3506, 0.8318], ["O", 0.7761, 0.1393, 0.8888], ["O", 0.1994, 0.6032, 0.5228], ["Pr", 0.9704, 0.9219, 0.658], ["O", 0.0213, 0.5326, 0.617], ["O", 0.174, 0.8577, 0.6666], ["N", 0.8715, 0.37, 0.9779], ["Pr", 0.0306, 0.441, 0.9266], ["O", 0.3794, 0.8906, 0.4053], ["Pr", 0.6989, 0.2958, 0.9272], ["O", 0.7622, 0.7295, 0.8787], ["O", 0.1945, 0.1993, 0.6162], ["Pr", 0.0099, 0.5415, 0.5481], ["O", 0.3822, 0.5044, 0.8717], ["Pr", 0.0331, 0.2774, 0.6623], ["Pr", 0.5116, 0.966, 0.9394], ["Pr", 0.6939, 0.6838, 0.4982], ["O", 0.0165, 0.9165, 0.8854], ["N", 0.2003, 0.4235, 0.792], ["O", 0.3399, 0.1701, 0.8559], ["O", 0.97, 0.6607, 0.7018], ["Pr", 0.4475, 0.512, 0.9372], ["O", 0.5912, 0.2364, 0.51], ["Pr", 0.6537, 0.2598, 0.6424], ["O", 0.7375, 0.1998, 0.4373], ["O", 0.8073, 0.7874, 0.629], ["N", 0.7496, 0.9572, 0.7072], ["N", 0.0753, 0.3457, 0.5195], ["Pr", 0.2299, 0.0272, 0.7253], ["O", 0.5134, 0.4633, 0.7746], ["Pr", 0.6981, 0.4071, 0.7397], ["Pr", 0.8468, 0.5808, 0.6477], ["Pr", 0.1878, 0.6269, 0.6679], ["O", 0.6899, 0.5197, 0.959], ["O", 0.432, 0.4708, 0.4409], ["O", 0.1151, 0.2786, 0.8841], ["Pr", 0.8734, 0.0853, 0.7479], ["O", 0.959, 0.798, 0.9623], ["Pr", 0.7634, 0.7294, 0.9448], ["O", 0.6954, 0.2055, 0.7663], ["Pr", 0.7423, 0.9847, 0.4563], ["O", 0.5369, 0.7358, 0.9593], ["Pr", 0.3647, 0.6868, 0.5587], ["N", 0.6232, 0.1264, 0.979], ["O", 0.5297, 0.9279, 0.8756], ["Pr", 0.5323, 0.0601, 0.5485], ["N", 0.3715, 0.6148, 0.7085], ["Pr", 0.3408, 0.3459, 0.6223], ["O", 0.2142, 0.7935, 0.4431], ["O", 0.0213, 0.6632, 0.7981], ["Pr", 0.2925, 0.0201, 0.4615], ["Pr", 0.3616, 0.9618, 0.8331], ["O", 0.6856, 0.0543, 0.6029], ["O", 0.3358, 0.5673, 0.6176], ["Pr", 0.8447, 0.929, 0.5586], ["Pr", 0.3418, 0.3883, 0.732], ["O", 0.8071, 0.472, 0.5221], ["Pr", 0.2235, 0.4474, 0.4727], ["N", 0.6663, 0.9122, 0.5172], ["N", 0.2568, 0.0026, 0.9449], ["N", 0.4811, 0.2984, 0.9489], ["Pr", 0.2947, 0.9863, 0.6278], ["N", 0.1861, 0.9985, 0.7898], ["O", 0.2394, 0.7958, 0.8546], ["N", 0.1153, 0.6282, 0.9781], ["O", 0.0457, 0.6122, 0.8842], ["N", 0.0364, 0.0955, 0.701], ["Pr", 0.8145, 0.764, 0.7396], ["Pr", 0.6188, 0.9089, 0.6444], ["Pr", 0.2053, 0.584, 0.8416], ["O", 0.6871, 0.4586, 0.6185], ["O", 0.7335, 0.9337, 0.9579], ["O", 0.9139, 0.7395, 0.5245], ["Pr", 0.5172, 0.5697, 0.6596], ["Pr", 0.6216, 0.4113, 0.552], ["O", 0.0165, 0.0039, 0.5999], ["Pr", 0.7938, 0.2634, 0.832], ["N", 0.4965, 0.3631, 0.6766]]}, "definitions": "The barrier for holes is the channel's valence edge less the insulator's, and that for electrons is the insulator's conduction edge less the channel's. By our own rule, the glass's valence edge passes over one filled level for every 20 anions, which in oxides usually puts it 0.2 to 0.7 eV under the highest, and with nitrogen can put it further. Its conduction edge passes over up to as many empty levels that are spread over fewer than ten atoms.", "run_times": ["r²SCAN and HSE06 on the channel's crystal in our DFT code (8 atoms): 26 s on 16 vCPUs (Intel Xeon).", "melt, quench and vibrations of the glass with PET-MAD, 6 runs (92 atoms): 752 to 1,828 s each on 4 vCPUs (AMD EPYC, Intel Xeon).", "r²SCAN relaxation of the glass in our DFT code, 6 runs (92 atoms): 438 to 1,367 s each on 16 vCPUs (AMD EPYC, Intel Xeon).", "levels of the glass in our DFT code, once with HSE06 and twice with dielectric-dependent PBE0, 6 runs (92 atoms): 256 to 872 s each on 16 vCPUs (AMD EPYC, Intel Xeon).", "melt and quench of the insulator on the channel with PET-MAD, 10 runs (208 atoms): 530 to 1,343 s each on 16 vCPUs (AMD EPYC, Intel Xeon).", "r²SCAN relaxation of the stack in our DFT code, 10 runs (208 atoms): 172 to 524 s each on 16 vCPUs (AMD EPYC, Intel Xeon)."]}